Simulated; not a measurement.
{"formula": "CaMg2N2", "space_group": "P-3m1", "property": "point defect", "of": {"defect": "N vacancy"}, "method": {"name": "HSE06 supercell at one k-point, with the atoms held where r²SCAN left them after a search in PBEsol, and corrected for its size", "program": "VASP 6.6.1, with our DFT code for the band gap and the permittivities, and pydefect 0.10.1 for the correction", "known_error": "Seven anion vacancies' levels were 0.5 eV from measured ones on average."}, "notes": ["Charges from +3 to −1 were calculated, in a supercell of 90 atoms whose images lie 10.6 Å apart. There, at one mean-value k-point, away from Γ, VASP relaxed ten defect structures with PBEsol, and then, with r²SCAN, the best at each charge that the defect held. A relaxation stops, often at its first step in the second functional, once it is predicted to gain under 4 meV more in the first or 8 meV in the second, and that gain is counted. One that runs out of steps may have up to 50 meV left. The size correction (after Kumagai and Oba) uses a static permittivity of 13 to 21 by axis.", "The remaining notes are on the crystal's structure and ground state.", "The gap in r²SCAN is typically 20 to 30% too narrow, by our tests."], "caution": "Some of these results are doubtful; see the notes after them.", "structure": {"cell": {"a": 3.53, "c": 6.056}, "sites": [["Ca", "1a", 0, 0, 0], ["Mg", "2d", "1/3", "2/3", 0.3598], ["N", "2d", "1/3", "2/3", 0.7331]], "relaxed_in": "r²SCAN", "starting_structure": "a calculated one from the Materials Project"}, "values": {"host_band_gap_eV": 3.25, "stable_charges": [3, 2, 1, 0], "transition_levels": [{"charges": "+3/+2", "above_valence_band_eV": 0.02, "below_conduction_band_eV": 3.24}, {"charges": "+2/+1", "above_valence_band_eV": 0.77, "below_conduction_band_eV": 2.48}, {"charges": "+1/0", "above_valence_band_eV": 3.24, "below_conduction_band_eV": 0.01, "kind": "shallow donor"}]}, "ground_state": {"method": "r²SCAN", "program": "our DFT code", "energy_above_hull_meV_per_atom": 0, "magnetic_order": "none"}, "notes_on_the_results": {"notes": ["VASP then ran HSE06 on five of the defect's structures and on the perfect cell, with the atoms held. Those are the states that were stable in r²SCAN or might become so, and the hybrid hasn't tested any other charge. The valence-band top is the perfect cell's highest level, moved by r²SCAN's step from its k-point to the true top, and the gap of 3.3 eV is HSE06's by our DFT code.", "As the Fermi level rises through the gap, the defect's charge goes from +3 to +2, then +1, then 0. (+3/+2) lies 0.02 eV above the valence-band top and 3.24 eV below the conduction-band bottom. (+2/+1) lies 0.77 eV above the valence-band top and 2.48 eV below the conduction-band bottom. (+1/0) is shallow: no deeper state of its electron was found, and a hydrogen-like model with a calculated band mass of 0.25 free-electron masses binds it by roughly 0.015 eV. No negative state was found to be stable in the gap (though the crossing (+1/−1) lies only 0.27 eV inside the conduction band).", "Counting from the valence-band top, the study from r²SCAN's energies, in the same gap, has (+3/+2) at 0.09 eV; (+2/+1) at 0.90 eV; (+1/0) at 3.20 eV.", "At a charge of +3, its 4 nearest Mg (at first 2.11 to 2.26 Å away) move about 0.3 Å outwards. At a charge of +2, with one unpaired electron, its 4 nearest Mg (at first 2.11 to 2.26 Å away) move about 0.2 Å outwards. At a charge of +1, its 4 nearest Mg (at first 2.11 to 2.26 Å away) move about 0.1 Å outwards.", "That near the valence-band top, and at so high a charge, (+3/+2) may not lie in the gap at all, given the error of the correction for the cell's size. No search was made for a distortion that traps its electron on the host's atoms, and one so light is taken to stay free.", "A shallow level's depth isn't the hybrid's own, since the model takes its mass and permittivity from the study in r²SCAN. HSE06 often makes so wide a gap too narrow, by a few tenths of an eV or, in the widest, by over 2 eV, so levels may lie further from one edge or both than is given, and one just inside the true gap may be missed."]}, "run_times": {"this_property": ["Our DFT code, r²SCAN single point (5 atoms, 196 k-points): 4 s on 4 vCPUs (AMD EPYC).", "Our DFT code, HSE06 single point with band energies (5 atoms, 196 k-points, bands at 2 k-points): 14 s on 16 vCPUs (AMD EPYC).", "Our DFT code, r²SCAN single point with band energies (5 atoms, 320 k-points, bands at 4 k-points): 5 s on 4 vCPUs (AMD EPYC).", "Our DFT code, r²SCAN DFPT Γ-point phonons, permittivity and Born charges with their ground state (5 atoms, 288 k-points, further k-points of its own for the field's response): 13 s on 16 vCPUs (AMD EPYC).", "pydefect, finite-size charge corrections, 16 runs: 2 to 4 s each on 4 vCPUs (AMD EPYC), summing to 45 s.", "Its runs, timed or not, include those on the perfect crystal, and the semilocal search for the defect's structures."]}}